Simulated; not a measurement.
{"formula": "HoSF", "space_group": "P4/nmm", "property": "lattice thermal conductivity", "of": {"temperature_K": 600}, "method": {"name": "the phonons' Boltzmann equation with three-phonon, four-phonon and isotope scattering, and wave-like tunnelling between branches, on forces from r²SCAN", "program": "Our DFT code, phono3py 4.13 and FourPhonon 1.3, with our own scripts for the force constants", "known_error": "In our test of r²SCAN near 300 K on 7 crystals with such strongly damped phonons, it was typically a factor of 1.4 from the measured value, and mostly too low."}, "notes": ["The conductivity is a mean over directions, for the perfect lattice as it is at 0 K, whether or not that survives to this temperature.", "The force constants were fitted to the forces in 108 randomly displaced supercells, with Born charges found by perturbation theory in our DFT code with r²SCAN.", "The strongest bonds set the cubic forces' share, which says little of a loosely held atom.", "The carriers' medians are weighted by the heat that each mode carries, and that of the free path needn't be the product of the other two. These medians follow whichever modes still carry the heat, so more scattering can raise them.", "Branches are counted from the lowest at each wavevector.", "The phonons' mesh has 2,025 wavevectors, and a listed mode's share of the heat is that of all its equivalent wavevectors together. The modes nearest Γ also stand for the longer waves that the mesh misses, so their shares, and those of the lowest frequencies, depend on the mesh.", "Tunnelling between branches is in the conductivity, and is left out of the shares of the heat and of the medians.", "The 4f levels of Ho, which scatter phonons and hold heat in a real crystal, are left out.", "Wavevectors q are in the reciprocal axes of the conventional cell.", "Our tests of these vibrations against measurement had no crystal with a partly filled 4f shell in the core.", "The remaining notes are on the crystal's structure and ground state.", "Ho is calculated as trivalent, with its 4f electrons held in the core, so their moment and levels are left out. Its PAW file is pslibrary's, regenerated with an added f projector that was set by agreement with VASP.", "The gap in r²SCAN is typically 20 to 30% too narrow, by our tests."], "caution": "Some of these results are doubtful; see the notes after them.", "values": {"conductivity_W_per_m_K": 2.5, "conductivity_by_axis_W_per_m_K": {"a": 2.7, "b": 2.7, "c": 2.1}, "isotopically_pure_conductivity_W_per_m_K": 2.5, "conductivity_in_100_nm_grains_W_per_m_K": 2.1, "conductivity_by_axis_within_one_100_nm_grain_W_per_m_K": {"a": 2.3, "b": 2.3, "c": 1.7}, "frequency_below_which_heat_is_carried_in_100_nm_grains_cm-1": {"50%": 78, "90%": 256}, "percent_of_heat_by_the_lowest_three_branches_in_100_nm_grains": 61, "lattice_thermal_diffusivity_mm2_per_s": 0.98, "isochoric_heat_capacity_MJ_per_m3_K": 2.55, "heat_carriers": {"median_free_path_nm": 9.6, "median_speed_km_per_s": 2.7, "median_lifetime_ps": 3.2, "percent_of_heat_capacity_that_carries_half_the_heat": 1.3}, "frequency_below_which_heat_is_carried_cm-1": {"50%": 68, "90%": 237}, "percent_of_heat_by_frequency_cm-1": {"0 to 50": 37, "50 to 100": 34, "100 to 150": 13, "150 to 200": 2, "200 to 250": 5, "250 to 300": 5, "over 300": 4}, "percent_of_heat_by_branch": {"1": 21, "2": 21, "3": 26, "4": 9, "5": 7, "6": 1, "7 to 18": 15}, "modes_that_carry_the_most_heat": [{"branch": 3, "at": "q = (1/15, 0, 0)", "equivalent_wavevectors": 4, "frequency_cm-1": 31, "speed_km_per_s": 5.1, "lifetime_ps": 24, "percent_of_heat": 4.6}, {"branch": 3, "at": "q = (0, 0, 1/9)", "equivalent_wavevectors": 2, "frequency_cm-1": 27, "speed_km_per_s": 4.9, "lifetime_ps": 41, "percent_of_heat": 3.3}, {"branch": 3, "at": "q = (1/15, 0, 1/9)", "equivalent_wavevectors": 8, "frequency_cm-1": 41, "speed_km_per_s": 5.0, "lifetime_ps": 10, "percent_of_heat": 3.2}, {"branch": 1, "at": "q = (1/15, 0, 1/9)", "equivalent_wavevectors": 8, "frequency_cm-1": 22, "speed_km_per_s": 2.7, "lifetime_ps": 30, "percent_of_heat": 2.6}, {"branch": 3, "at": "q = (1/15, 1/15, 0)", "equivalent_wavevectors": 4, "frequency_cm-1": 45, "speed_km_per_s": 5.2, "lifetime_ps": 13, "percent_of_heat": 2.3}, {"branch": 2, "at": "q = (1/15, 0, 0)", "equivalent_wavevectors": 4, "frequency_cm-1": 20, "speed_km_per_s": 3.3, "lifetime_ps": 27, "percent_of_heat": 2.1}, {"branch": 3, "at": "q = (1/15, 1/15, 1/9)", "equivalent_wavevectors": 8, "frequency_cm-1": 53, "speed_km_per_s": 5.0, "lifetime_ps": 5.7, "percent_of_heat": 1.6}, {"branch": 2, "at": "q = (1/15, 0, 1/9)", "equivalent_wavevectors": 8, "frequency_cm-1": 25, "speed_km_per_s": 3.1, "lifetime_ps": 13, "percent_of_heat": 1.6}], "heat_capacity_weighted_anharmonic_linewidth_percent_of_frequency": 5.6, "cubic_forces_at_classical_thermal_displacements_percent_of_harmonic": 19, "four_phonon_percent_of_heat_carrying_phonons_scattering": 11, "tunnelling_percent_of_conductivity": 11}, "structure": {"origin_choice": 2, "cell": {"a": 3.743, "c": 6.776}, "sites": [["Ho", "2c", 0.25, 0.25, 0.226], ["S", "2c", 0.25, 0.25, 0.6453], ["F", "2a", 0.75, 0.25, 0]], "relaxed_in": "r²SCAN", "starting_structure": "a measured one from the Crystallography Open Database"}, "ground_state": {"method": "r²SCAN", "program": "our DFT code", "energy_above_hull_meV_per_atom": 0, "magnetic_order_without_4f_moments": "none"}, "notes_on_the_results": {"notes": ["The conductivity would be 12% higher without four-phonon scattering, and 1% lower in the relaxation-time approximation.", "Our own correction for the longest sound waves, which phono3py's mesh samples poorly, gives 9% of the conductivity.", "The grains' walls are taken to scatter every phonon. The conductivity in grains includes 0.28 W/(m K) of tunnelling, which was calculated again with the walls' scattering added to the modes' widths. The values by axis within one grain include tunnelling.", "Tunnelling isn't calculated again for the mean values without four-phonon scattering and with one isotope of each element, but is held at 0.28 W/(m K).", "By the fitted force constants, the lowest optical mode at Γ is 87 cm⁻¹, moving the atoms mostly perpendicular to c, with 96% of its kinetic energy on Ho; and the lowest mode of the waves that double the cell, at Z, is 63 cm⁻¹, moving the atoms mostly perpendicular to c, with 88% of its kinetic energy on Ho. A mode can be low because its atoms are heavy, so these shares needn't show which atom is held most loosely.", "At 600 K its phonons are strongly damped. Heat then also shifts their frequencies, which is left out, and can change the value by a third or more.", "A separate calculation of its harmonic spectrum, by frozen waves, found no imaginary mode at its own wavevectors.", "The remaining notes are on the crystal's structure and ground state.", "Learned potentials relaxed some other structures of this formula and put them higher, and DFT didn't calculate them, so one may still be lower."]}, "run_times": {"this_property": ["Drawing of randomly displaced supercells: 1 s on 4 vCPUs (Intel Xeon).", "Our DFT code, r²SCAN single point, 106 runs: from 9 s (18 atoms, 18 k-points) to 29 s (30 atoms, 20 k-points) on 4 vCPUs (AMD EPYC), summing to 31 min.", "Our DFT code, r²SCAN single point, 6 runs: from 8 s (18 atoms, 60 k-points) to 18 s (30 atoms, 48 k-points) on 16 vCPUs (AMD EPYC), summing to 71 s.", "Our DFT code, r²SCAN DFPT permittivity and Born charges with their ground state (6 atoms, 150 k-points, 600-point k-mesh for the field's response in a reduced basis, 1,568-point k-mesh for the sum of the electric susceptibility): 69 s on 4 vCPUs (AMD EPYC).", "phono3py and FourPhonon, phonon Boltzmann transport with three-phonon scattering and randomly sampled four-phonon processes, after a fit of force constants to given forces (6 atoms, 2,025 three-phonon q-points): 4.8 min on 16 vCPUs (AMD EPYC).", "Together these used 3.7 vCPU-hours."]}}